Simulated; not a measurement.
{"formula": "In3VF6", "space_group": "Pnnm", "property": "electric field gradients and quadrupole couplings", "method": {"name": "r²SCAN+U (U = 1 eV on V)", "program": "dft", "known_error": "In our tests on 74 crystals, none a known magnet or with a U, 83 quadrupole couplings lay typically 10% from the measured ones, but small ones can be far off, and in four salts with nearly degenerate d orbitals Fe's Mössbauer splittings were mostly 1.6 to 3 times too large."}, "notes": ["The gradients are for atoms at rest. Vzz is the tensor's principal value of largest size. A coupling is the size of eQVzz/h, for the isotope's tabulated quadrupole moment Q (Stone, IAEA, INDC(NDS)-0833, 2021). A site's number counts its element's sites in the structure's order.", "Spin–orbit coupling is left out, which can move the gradients at and beside In. In our tests it moved some heavy elements' by next to nothing, and Bi's in Bi₂Se₃ by over half.", "The gradients are those of the magnetic state, whose order, uneven filling of the orbitals or slight distortion can give a site a gradient or an asymmetry that the structure's symmetry forbids. Where it makes a site's atoms differ, the largest is given. An NQR line leaves out the hyperfine field of that order, which would split it.", "The remaining notes are on the crystal's structure and ground state.", "In our tests on five chlorides and bromides, the gap in r²SCAN with a U was up to 1.5 eV too narrow. We have tested no fluoride, whose gap may be several eV too narrow.", "r²SCAN+U can choose the wrong magnetic order, or give one to a crystal that really has none."], "caution": "Some of these results are doubtful; see the notes after them.", "structure": {"cell": {"a": 7.612, "b": 8.654, "c": 5.552}, "sites": [["In", "2a", 0, 0, 0], ["In", "4g", 0.4181, 0.2738, 0], ["V", "2c", 0, 0.5, 0], ["F", "4g", 0.1205, 0.2953, 0], ["F", "8h", 0.1572, 0.5733, 0.2461]], "relaxed_in": "r²SCAN+U (U = 1 eV on V)", "starting_structure": "a calculated one from the Alexandria database"}, "values": {"sites": {"In1": {"Vzz_1e21_V_per_m2": 7.44, "asymmetry": 0.68, "Vzz_axis": "along a", "isotope": "115In", "quadrupole_coupling_size_MHz": 139, "highest_NQR_line_MHz": 22.3}, "In2": {"Vzz_1e21_V_per_m2": -12.8, "asymmetry": 0.09, "Vzz_axis": "at 49° to its shortest bond (to F)", "isotope": "115In", "quadrupole_coupling_size_MHz": 239, "highest_NQR_line_MHz": 39.8}, "V": {"Vzz_1e21_V_per_m2": -9.22, "asymmetry": 0.09, "isotope": "51V", "quadrupole_coupling_size_MHz": 11.6, "highest_NQR_line_MHz": 2.48}, "F1": {"Vzz_1e21_V_per_m2": 5.67, "asymmetry": 0.81}, "F2": {"Vzz_1e21_V_per_m2": 5.76, "asymmetry": 0.48}}}, "ground_state": {"method": "r²SCAN+U", "program": "dft", "energy_above_hull_meV_per_atom": 34, "magnetic_order": "ferromagnetic", "kind_of_order_is_decided_in_this_method": false}, "notes_on_the_results": {"notes": ["By Löwdin's projections, In1's p orbital along the axis of Vzz holds 0.17 electrons, and the two across it 0.36 each on average; In2's p orbital along the axis of Vzz holds 0.37 electrons, and the two across it 0.24 each on average. These counts move charge from anions to cations, so they compare only between sites with like neighbours, and to about 0.03 electron. In our tests an imbalance of under 0.2 electron followed the gradient poorly.", "Where the asymmetry is near 1, Vzz's sign and axis say little.", "The remaining notes are on the crystal's structure and ground state.", "The crystal's relaxation began in space group P2_1/c with 20 atoms in the primitive cell, and ended within 0.03 Å of the higher symmetry of space group Pnnm.", "The magnetic order is undecided, since the lowest states are too close to rank with confidence.", "The electrons with a U may settle in several states, and this is the lowest that a search found in this cell."]}, "run_times": {"this_property": ["r²SCAN+U single point with electric field gradients (20 atoms, 112 k-points, spin-polarised): 43 s on 16 vCPUs (AMD EPYC).", "r²SCAN+U single point (20 atoms, 112 k-points, spin-polarised): 57 s on 16 vCPUs (AMD EPYC).", "Together these used 27 vCPU-minutes."]}}